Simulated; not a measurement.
{"formula": "TlMnVBr6", "space_group": "C2", "property": "relaxed structure and formation energy", "method": {"name": "r²SCAN+U+rVV10 (U = 1.7 eV on Mn and 1 eV on V)", "program": "our DFT code", "known_error": "On oxides and halides with a U in our tests, it missed measured formation enthalpies by 0.03 eV per atom and volumes by 2% on average. Its competing phases and elements may have used any of our builds. Put on one zero, their energies agreed within 0.13 meV per atom in nine of ten, but about one magnetic run in fifty ended in another state."}, "notes": ["A learned potential took the relaxation's first steps, and DFT finished it. No distortion of lower symmetry was looked for, except any that an order of spins or orbitals brings, so the crystal may be unstable against one.", "The values with spin–orbit coupling rest on a further run, with no atom moved and the spins started along c. All the others leave it out. In our tests on six compounds, our DFT code and VASP differed by 0.01 eV per atom on average in the coupling's effect on the formation energy.", "The hull is built from a list of measured and predicted phases of these elements, in the same method. Most of those were relaxed by a learned potential and then loosely by DFT, which in a few left the potential's cell as it was.", "The energies of the metals with a U, and of O₂, F₂ and Cl₂, each have a shift that is fitted to measured formation enthalpies.", "A label such as Br1 counts that element's sites, in the structure's order.", "Our list of phases has no other structure of this formula, so none was compared.", "In our tests on five chlorides and bromides, the gap in r²SCAN with a U was up to 1.5 eV too narrow.", "r²SCAN+U+rVV10 can choose the wrong magnetic order, or give one to a crystal that really has none.", "With a U, an order of the d orbitals can distort a crystal far more than it really does."], "caution": "Some of these results are doubtful; see the notes after them.", "values": {"formation_energy_eV_per_atom": -1.067, "energy_above_hull_meV_per_atom": 43, "band_gap_eV": 0.78, "gap_is_direct": false, "least_direct_gap_eV": 0.91, "density_g_per_cm3": 4.67, "volume_Å3_per_atom": 31.17, "magnetic_order": "ferromagnetic", "kind_of_order_is_decided_in_this_method": false, "net_moment_μB_per_formula_unit": 7.0, "formation_energy_with_spin_orbit_eV_per_atom": -1.045, "band_gap_with_spin_orbit_eV": 0.77, "dimensions_of_bonding": 3, "is_polar": true, "nearest_neighbours_Å": {"V–Br": 2.54, "Mn–Br": 2.67, "Tl–Br": 3.23}, "neighbours": {"Tl": "6 Br (4 at 3.23 and 2 at 3.25 Å) [TlBr₆ octahedron, angles 85 to 97°]", "Mn": "6 Br (4 at 2.67 and 2 at 2.69 Å) [MnBr₆ octahedron, angles 80 to 98°]", "V": "6 Br (2 at 2.54 and 4 at 2.57 Å) [VBr₆ octahedron, angles 84 to 98°]", "Br1": "1 V at 2.57 Å, 1 Mn at 2.67 Å (V–Br–Mn 98°) and 1 Tl at 3.23 Å", "Br2": "1 V at 2.54 Å, 1 Mn at 2.69 Å (V–Br–Mn 97°) and 1 Tl at 3.25 Å", "Br3": "1 V at 2.57 Å, 1 Mn at 2.67 Å (V–Br–Mn 97°) and 1 Tl at 3.23 Å"}, "shortest_distances_of_other_pairs_Å": {"Mn–V": 3.92}, "lowest_mixture_of_other_formulas": [{"formula": "TlMnBr3", "space_group": "Pnma", "share_of_atoms": 0.556, "formation_energy_eV_per_atom": -1.159, "structure_is_by_analogy": true}, {"formula": "VBr3", "space_group": "P-1", "share_of_atoms": 0.444, "formation_energy_eV_per_atom": -1.048, "structure_is_by_analogy": true}], "energy_above_that_mixture_meV_per_atom": 43}, "structure": {"cell": {"a": 6.808, "b": 11.772, "c": 7.001, "beta": 90.7}, "sites": [["Tl", "2a", 0, 0, 0], ["Mn", "2b", 0, 0.3319, 0.5], ["V", "2b", 0, 0.6676, 0.5], ["Br", "4c", 0.1222, 0.5058, 0.7166], ["Br", "4c", 0.1775, 0.8084, 0.715], ["Br", "4c", 0.1962, 0.1814, 0.7136]], "relaxed_in": "r²SCAN+U+rVV10 (U = 1.7 eV on Mn and 1 eV on V)", "before_relaxation": {"source": "a calculated one from the Alexandria database", "space_group": "P312", "cell": {"a": 6.828, "c": 7.336}, "sites": [["Tl", "1a", 0, 0, 0], ["Mn", "1d", "1/3", "2/3", 0.5], ["V", "1f", "2/3", "1/3", 0.5], ["Br", "6l", 0.3774, 0.012, 0.2977]]}}, "notes_on_the_results": {"notes": ["The crystal's relaxation began in space group P312 with 9 atoms in the primitive cell, and didn't keep that symmetry.", "Through its 6 Br, Tl shares corners with 6 Mn and 6 V. Through its 6 Br, Mn shares edges with 3 V, and corners with 6 Tl. Through its 6 Br, V shares edges with 3 Mn, and corners with 6 Tl.", "The formation energy is relative to hcp Tl, Mn's fitted energy, V's fitted energy and solid Br₂.", "The magnetic order is undecided, since the lowest states are too close to rank with confidence.", "The gap depends on the order: in r²SCAN+U+rVV10 and on the same k-points, another state, with opposed spins and no net moment, has a gap that is 0.25 eV wider.", "Occupations of the d shells' natural orbitals, out of 1 for each spin, with U = 1.7 eV on Mn and 1 eV on V: Mn, majority 1.00 × 4, 0.99 and minority 0.10 × 2, 0.03, 0.02 × 2; V, majority 0.99 × 2, 0.33, 0.30, 0.16 and minority 0.24, 0.23, 0.09, 0.06 × 2.", "The electrons with a U may settle in several states, and this is the lowest that a search found in this cell. The orbitals with a U have less symmetry than the starting structure, and the atoms were free to follow.", "The band gap is indirect, from a point near k = (0.67, 0, −0.15) to the zone-boundary point k = (0, 1, 0.5). Both edges of the gap belong to the majority spin. The least direct gap within one spin lies at a point near k = (0.25, 1, 0.24). Here k is in the reciprocal axes of the conventional cell."]}, "run_times": {"relaxation_and_ground_state": ["The learned potential PET-OMat, first guess at the structure, which DFT may not use (9 atoms): 7 s on 4 vCPUs (AMD EPYC).", "Our DFT code, r²SCAN+U+rVV10 single point (9 atoms, 4×4×4 k-mesh, spin-polarised): 1.8 min on 4 vCPUs (Intel Xeon).", "Our DFT code, r²SCAN+U+rVV10 search for the lowest filling of the orbitals, 3 runs (9 atoms, 12 k-points, spin-polarised, light settings): 34 s to 5.5 min each on 4 vCPUs (Intel Xeon), summing to 9.9 min.", "Our DFT code, r²SCAN+U+rVV10 single point, 15 runs (9 atoms, spin-polarised): from 17 s (3×3×3 k-mesh, light settings) to 64 s (4×4×4 k-mesh) on 4 vCPUs (Intel Xeon), summing to 9.0 min.", "Our DFT code, r²SCAN+U+rVV10 single point, 12 runs (spin-polarised): from 8 s (18 atoms, 24 k-points, light settings) to 1.9 min (36 atoms, 15 k-points, light settings) on 16 vCPUs, summing to 5.6 min.", "Our DFT code, r²SCAN+U+rVV10 relaxation, 6 runs (spin-polarised): from 21 s (9 atoms, 60 k-points, 2 steps) to 80 s (18 atoms, 96 k-points, 2 steps) on 16 vCPUs, summing to 4.2 min.", "Our DFT code, r²SCAN+U+rVV10 single point with band energies, 3 runs (9 atoms, spin-polarised): from 21 s (45 k-points, bands at 17 k-points) to 47 s (192 k-points, bands at 133 k-points) on 16 vCPUs, summing to 97 s.", "Our DFT code, r²SCAN+U+rVV10+SOC single point with band energies (9 atoms, 45 k-points, bands at 17 k-points): 43 s on 16 vCPUs (AMD EPYC).", "Together these used 4.6 vCPU-hours."]}}